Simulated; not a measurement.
{"formula": "Mg2NiTa2O8", "space_group": "C2/c", "property": "band gap", "method": {"name": "HSE06, without phonons or spin–orbit coupling, but for the values that name the coupling", "program": "dft", "known_error": "In our tests on 44 magnetic insulators of 3d metals, HSE06 missed the measured gap, mostly an edge of absorption, by 0.7 eV on average, and was usually too wide."}, "notes": ["The least direct gap is taken within one spin.", "HSE06's band edges were sought on its k-mesh, at points where the ground state's bands lie at or near their edges, and where its own levels pointed to a narrower gap. So a place that symmetry doesn't fix is usually taken from those bands, and is only rough.", "Excitations within a partly filled d shell can absorb light far below this gap.", "That is with the moments along c, and is only an estimate, since a magnet's band edges may be other states in the two methods.", "Coordinates of k are in the reciprocal axes of the conventional cell.", "The remaining notes are on the crystal's structure and ground state.", "r²SCAN+U can choose the wrong magnetic order, or give one to a crystal that really has none."], "caution": "The crystal's structure or ground state is in some doubt; see the notes after the results.", "structure": {"cell": {"a": 18.773, "b": 5.912, "c": 5.131, "beta": 89.84}, "sites": [["Mg", "8f", 0.228, 0.1425, 0.2459], ["Ni", "4e", 0, 0.1424, 0.25], ["Ta", "8f", 0.1144, 0.3335, 0.7451], ["O", "8f", 0.0582, 0.1216, 0.5859], ["O", "8f", 0.0694, 0.3875, 0.0832], ["O", "8f", 0.1858, 0.3974, 0.4563], ["O", "8f", 0.1906, 0.1453, 0.8827]], "relaxed_in": "r²SCAN+U (U = 2.4 eV on Ni)", "starting_structure": "a calculated one from the Materials Project"}, "values": {"band_gap_eV": 4.92, "gap_type": "between opposite spins", "valence_top_at": "near k = (0.19, 0, −0.31)", "conduction_bottom_at": "Γ", "least_direct_gap_eV": 5.3, "least_direct_gap_at": "Γ", "band_gap_with_spin_orbit_eV": 4.91, "sizes_of_the_largest_moments_within_atomic_spheres_μB": {"Ni": 1.73}}, "ground_state": {"method": "r²SCAN+U", "program": "dft", "energy_above_hull_meV_per_atom": 28, "band_gap_eV": 3.83, "band_gap_with_spin_orbit_eV": 3.82, "magnetic_order": "ferromagnetic", "kind_of_order_is_decided_in_this_method": false}, "notes_on_the_results": {"notes": ["The valence top is in the majority spin, and the conduction bottom in the other.", "The gap with spin–orbit coupling is HSE06's, less the 0.01 eV that the coupling takes from the gap in r²SCAN+U on this structure.", "The remaining notes are on the crystal's structure and ground state.", "The magnetic order is undecided, since the lowest states are too close to rank with confidence."]}, "run_times": {"this_property": ["HSE06 single point with band energies (26 atoms, 25 k-points, bands at 7 k-points, spin-polarised): 64 s on 16 vCPUs (AMD EPYC)."]}}